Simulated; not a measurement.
{"formula": "Li5NBr2", "space_group": "Immm", "property": "electronic permittivity and Born charges", "method": {"name": "HSE06 perturbation theory, with the ions held, on the structure from r²SCAN", "program": "dft", "known_error": "In our tests of HSE06 on 19 crystals without moments, the electronic permittivity was typically 2% from the measured one, and at worst 35% too low."}, "notes": ["The indices and the reflectance, at normal incidence, hold well below the gap and above the vibrations, and the polarisability is by Clausius and Mossotti's relation. A single permittivity is a mean over directions, and the single index and the reflectance follow from the mean electronic permittivity. The principal indices are listed lowest first, and the birefringence is their spread.", "Tensors have x along a and y in the plane of a and b, and a Born tensor is that of the atom at its site's listed position, with a row for each direction of the field. An element's sites are numbered in the structure's order.", "The structure's stability wasn't tested in HSE06.", "The remaining notes are on the crystal's structure and ground state.", "The gap in r²SCAN is typically 20 to 30% too narrow, by our tests."], "values": {"electronic_permittivity": 3.37, "refractive_index": 1.84, "principal_refractive_indices": [1.823, 1.833, 1.852], "birefringence": 0.028, "reflectance_below_the_gap": 0.087, "electronic_polarisability_Å3_per_formula_unit": 14.5, "electronic_permittivity_tensor": [[3.36, 0, 0], [0, 3.43, 0], [0, 0, 3.32]], "born_charges_e": [{"site": "Li1", "mean": 0.8, "tensor": [[0.99, 0, 0], [0, 0.76, 0], [0, 0, 0.64]]}, {"site": "Li2", "mean": 0.98, "tensor": [[0.95, 0, 0], [0, 1.02, 0.09], [0, 0.13, 0.98]]}, {"site": "N", "mean": -2.27, "tensor": [[-2.29, 0, 0], [0, -2.18, 0], [0, 0, -2.34]]}, {"site": "Br", "mean": -1.23, "tensor": [[-1.26, 0, 0], [0, -1.33, 0], [0, 0, -1.1]]}]}, "structure": {"cell": {"a": 3.891, "b": 6.02, "c": 11.733}, "sites": [["Li", "2a", 0, 0, 0], ["Li", "8l", 0, 0.2836, 0.3807], ["N", "2b", 0, 0.5, 0.5], ["Br", "4j", 0.5, 0, 0.3259]], "relaxed_in": "r²SCAN", "starting_structure": "a calculated one from the Materials Project"}, "ground_state": {"method": "r²SCAN", "program": "dft", "energy_above_hull_meV_per_atom": 0, "magnetic_order": "none"}, "notes_on_the_results": {"notes": ["The remaining notes are on the crystal's structure and ground state.", "An estimate puts this formula's other structure higher. It rests on a stored DFT result in the DFT code's r²SCAN+rVV10, shifted by a fit to the scale of the DFT code's r²SCAN. Only the shift depends on a structure that a learned potential relaxed."]}, "run_times": {"this_property": ["HSE06 single point (8 atoms, 45 k-points): 8 s on 16 vCPUs (Intel Xeon).", "HSE06 DFPT permittivity and Born charges with their ground state (8 atoms, 45 k-points, further k-points of its own for the field's response): 30 s on 16 vCPUs (Intel Xeon).", "Together these used 10 vCPU-minutes."]}}